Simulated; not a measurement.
{"step": "N(CH3)2* + H2O* → HN(CH3)2* + OH*", "face": "Mo(321)", "about": "Part of a network of reactions for the thermal atomic layer deposition of Mo on itself. The slab was cut from the crystal at rev-vdW-DF2's lattice (a = 3.149 Å), and is 8.2 Å thick, with its lowest 45% of atoms held. It has narrow (110) terraces, between close-packed steps. In rev-vdW-DF2's tests of this slab with Cl, CO and an adatom, a finer k-mesh than the energies' moved an energy of adsorption by up to 0.02 eV (0.9%), a wider cell (where the site was the same) by 0.010 eV (0.5%), and more held layers by 0.007 eV (0.4%), where the percentages are of those energies' mean size.", "method": "Plane-wave PAW DFT in our DFT code. rev-vdW-DF2 made the structures and vibrations, from starts that learned potentials proposed, and r²SCAN+rVV10, optB88-vdW and RPBE are single points on those structures. optB88-vdW is close kin to rev-vdW-DF2, so their agreement shows little, and RPBE has no dispersion, so it binds large fragments too weakly. A star marks what is adsorbed. Each fragment is alone in its cell on a clean face, where a film that grows is crowded and rough. Energies are electronic, with no zero-point energy unless they say so. The slab is Mo66, with its lowest 30 atoms held, in a cell of 1.11 nm² by 25 Å, with a dipole correction. Its k-mesh is 2×2 shifted for structures and 3×3 for energies, which are extrapolated from a Gaussian smearing of 0.2 eV. Each energy had a search for lower electronic states. rev-vdW-DF2's also tested for a magnet, and the other methods have spin only where it found one. Wavenumbers are with the slab held still, so by the reduced mass the stretch of a bond to one of its atoms is too low, by up to about half where that atom is much the lighter. Reactants and products are each at their lowest found, and apart, from runs that aren't among those timed here. Atoms count as bonded within 1.22 times the sum of their covalent radii plus 0.1 Å, and hollows of different stacking aren't told apart.", "search": "The learned potential PET-MAD began 18 scans and 40 guesses with the bonds half made, and refined the lowest, which it also tried at 24 other places. Another learned potential climbed from 32 copies of the lowest tops. DFT tried 2 of the lowest paths, and a lower one may exist. Moves between sites and conformers are taken to be faster than the step. One calculator jumped between all these structures, which is the likely cause of any warning on its trajectory's energy.", "known_errors": ["Against 15 barriers of small molecules on Ru, Rh, Ir and NiAl, derived from measurements (three are those of functionals that match molecular beams, one of them RPBE), the mean absolute error was 0.41 eV (46% of the mean size) in rev-vdW-DF2, 0.50 (55%) in r²SCAN+rVV10, 0.35 (39%) in optB88-vdW and 0.16 (18%) in RPBE. On average rev-vdW-DF2 put the 7 from the gas 0.56 eV (77%) too low, the 5 splittings on the surface 0.29 eV (31%) too low and the 3 recombinations 0.28 eV (22%) too high. In rev-vdW-DF2, 29 differences between them of over 0.2 eV (0.87 on average) were 58% off, and 86% had the right sign. So rev-vdW-DF2 missed our pass mark (0.2 eV and 25%, with differences under 50% off and 85% right in sign). RPBE met it. Trends between faces are barely tested. No measured case had a halogen, a precursor or a large ligand, or was on Mo or a silicide.", "A random 162 steps were searched again on PET-MAD alone, about three times as hard and from another seed. In rev-vdW-DF2 its top was over 0.1 eV lower (about 14% of a typical barrier) in 24, and that much higher in 11. Only 10 of the lower ones were converged saddles that lead to the products, and those were at most 0.5 eV lower.", "As a test of the program alone, VASP made r²SCAN+rVV10 single points on the same structures for 1099 steps of smaller fragments without spin. Its barriers differed from our DFT code's by a mean 0.004 eV (0.6% of their mean size), and by at most 0.03."], "outcome": "The top is a saddle that was converged on DFT's forces, with a negative curvature along its mode. DFT relaxations from its two sides gave the structures before and after it. Those could stop at 0.05 eV/Å, so either may be a shelf and no true minimum.", "top_above_the_reactants_eV": {"rev-vdW-DF2": 0.59, "r²SCAN+rVV10": 0.54, "optB88-vdW": 0.6, "RPBE": 0.68, "range": "0.14 eV, 23% of their mean size (0.06 eV without RPBE)"}, "reaction_energy_eV": {"rev-vdW-DF2": -0.51, "r²SCAN+rVV10": -0.57, "optB88-vdW": -0.55, "RPBE": -0.57, "range": "0.06 eV, 11% of their mean size (0.06 eV without RPBE)", "signs": "agree"}, "rates": {"about": "By transition-state theory, at kT/h over the highest in free energy of the top and the two sides, with no tunnelling, diffusion or count of equivalent paths. Where two fragments meet, a constant is per site, and is to be multiplied by both coverages. The adsorbate's atoms vibrate harmonically on a rigid slab, with imaginary modes and those under 50 cm⁻¹ raised to that, which understates the entropy of what is loosely bound.", "°C": [200, 300, 400], "forward": {"rev-vdW-DF2_zero_point_change_to_the_top_eV": -0.08, "rev-vdW-DF2_prefactor_over_the_top_at_300_°C_per_s": "1.2e+12", "log10_rate_constant_per_s": {"rev-vdW-DF2": [6.7, 7.6, 8.2], "r²SCAN+rVV10": [7.2, 8.1, 8.6], "optB88-vdW": [6.6, 7.5, 8.2], "RPBE": [5.8, 6.8, 7.6], "range": [1.4, 1.3, 1.0], "range_without_RPBE": [0.6, 0.6, 0.4]}}, "backward": {"rev-vdW-DF2_zero_point_change_to_the_top_eV": -0.15, "rev-vdW-DF2_prefactor_over_the_top_at_300_°C_per_s": "1.9e+12", "log10_rate_constant_per_s": {"rev-vdW-DF2": [2.1, 3.9, 5.2], "r²SCAN+rVV10": [2.1, 3.9, 5.2], "optB88-vdW": [1.5, 3.4, 4.8], "RPBE": [0.5, 2.6, 4.1], "range": [1.6, 1.3, 1.1], "range_without_RPBE": [0.6, 0.5, 0.4]}}}, "in_rev-vdW-DF2": {"apart": {"N(CH3)2*": "N to 2 Mo", "H2O*": "O to 1 Mo", "HN(CH3)2*": "N to 1 Mo", "OH*": "O to 2 Mo"}, "along_the_path": {"before": {"eV_against_the_top_on_the_structures_mesh": -0.58, "parting_O10–H12_Å": 0.99, "forming_N5–H12_Å": 3.86, "bonded": "N to 2 Mo; O to 1 Mo"}, "top": {"eV_against_the_top_on_the_structures_mesh": 0.0, "parting_O10–H12_Å": 1.18, "forming_N5–H12_Å": 1.45, "bonded": "N to 2 Mo; O to 2 Mo; H to 1 Mo"}, "after": {"eV_against_the_top_on_the_structures_mesh": -1.08, "parting_O10–H12_Å": 3.56, "forming_N5–H12_Å": 1.03, "bonded": "N to 1 Mo; O to 2 Mo"}}, "at_the_top": {"bonds_to_the_slab_Å": {"N5–Mo(s)": [2.28, 2.35], "O10–Mo(s)": [2.34, 2.38], "H12–Mo(s)": [2.1]}, "own_bonds_Å": {"C1–N5": 1.48, "N5–C6": 1.49, "O10–H12": 1.18}, "bader_charge_e": -0.61, "bader_charges_e": {"C1": 0.29, "N5": -1.13, "C6": 0.27, "O10": -1.17}, "work_function_eV": {"clean": 4.45, "with_it": 3.78}, "d_band_centre_of_the_bonded_atoms_when_clean_eV": -0.15, "largest_move_of_a_slab_atom_Å": 0.15, "wavenumbers_cm-1": "1001i 68 95 104 150 162 195 226 236 273 324 460 548 564 785 871 1001 1073 1095 1114 1194 1383 1407 1419 1431 1434 1450 1459 1576 2882 2887 2933 2950 2997 3010 3511", "structure_Å": "C1 0.00 0.00 2.88; H2 -0.36 -0.93 2.42; H3 -0.87 0.64 3.09; H4 0.50 -0.24 3.84; N5 0.95 0.68 1.96; C6 1.48 1.91 2.60; H7 1.92 1.67 3.58; H8 2.25 2.36 1.95; H9 0.69 2.66 2.76; O10 3.10 -0.79 1.86; H11 3.84 -0.15 1.82; H12 2.14 -0.14 2.07; Mo(s) 1.66 -0.30 0.03; Mo(s) -0.22 1.53 0.11; Mo(s) 3.68 -2.18 0.07"}}, "run_times": ["a search for a fragment's poses with the learned potential PET-MAD (75 atoms): 341 s on 16 vCPUs (AMD EPYC).", "a search for a step's saddles with the learned potential PET-MAD (78 atoms): 648 s on 16 vCPUs (AMD EPYC).", "rev-vdW-DF2 search for a saddle and its ends in our DFT code, with the learned potential PET-MAD choosing the steps (78 atoms): 999 s on 16 vCPUs (AMD EPYC).", "rev-vdW-DF2 relaxation of a slab in our DFT code (66 atoms): 29 s on 16 vCPUs (AMD EPYC).", "rev-vdW-DF2 single point on a slab in our DFT code, with a search for lower electronic states, 3 runs (66 to 78 atoms): 16 to 353 s each on 16 vCPUs (AMD EPYC).", "r²SCAN+rVV10 single point on a slab in our DFT code, with a search for lower electronic states, 2 runs (66 to 78 atoms): 117 to 138 s each on 16 vCPUs (AMD EPYC).", "optB88-vdW single point on a slab in our DFT code, with a search for lower electronic states, 2 runs (66 to 78 atoms): 36 to 55 s each on 16 vCPUs (AMD EPYC).", "RPBE single point on a slab in our DFT code, with a search for lower electronic states, 2 runs (66 to 78 atoms): 34 to 104 s each on 16 vCPUs (AMD EPYC, Intel Xeon).", "searches for saddles and their ends with a learned potential, and not DFT (78 atoms): 32 s on one shared H100.", "rev-vdW-DF2 force constants of an adsorbate by finite differences in our DFT code, 2 runs (78 atoms): 554 to 701 s each on 16 vCPUs (AMD EPYC)."]}